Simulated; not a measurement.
{"formula": "SrS", "space_group": "Fm-3m", "property": "the electronic permittivity and Born charges in a chosen functional, on the same structure", "method": {"name": "the electrons' response, starting from the crystal as relaxed in r²SCAN+rVV10", "program": "our DFT code", "settings": {"functional": "pbesol"}, "run_in": "PBEsol", "as_run": ["Our DFT code calculated the response to a field by perturbation theory in PBEsol, on the structure from r²SCAN+rVV10."], "by_quantity": ["birefringence: PBEsol, on the structure from r²SCAN+rVV10, of the electrons alone, at long wavelengths; in size", "electronic permittivity: PBEsol, on the structure from r²SCAN+rVV10", "refractive index: PBEsol, on the structure from r²SCAN+rVV10, of the electrons alone, at long wavelengths"], "in_general": "Perturbation theory in the chosen functional, with no U, gives the electrons' response to a uniform field, with local fields and exchange and correlation. The structure and magnetic order stay the ground state's, so a difference between functionals is the electrons' alone. Against about 20 crystals' measurements, the mean permittivity in PBEsol was typically 10% high, in r²SCAN 4% high and in HSE06 2% off, more at narrow gaps. Our DFT code, or in a repeat VASP, gives the permittivity and the Born charges, and our own scripts impose the crystal's symmetry and the charges' sum rule, and take square roots for the indices."}, "notes": ["Our DFT code calculated the response to a field by perturbation theory in PBEsol, on the structure from r²SCAN+rVV10."], "values": {"electronic_permittivity_in_PBEsol": 4.79, "refractive_index_in_PBEsol": 2.189, "birefringence_in_PBEsol": 0}, "structure": {"cell": {"a": 6.017}, "sites": [["Sr", "4a", 0, 0, 0], ["S", "4b", 0.5, 0.5, 0.5]], "relaxed_in": "r²SCAN+rVV10", "starting_structure": "a measured one from the Crystallography Open Database"}, "notes_on_the_results": {"notes": ["Electronic permittivity ε∞, with the ions held: 4.79. Well below the gap and above the vibrations, the mean gives a refractive index of 2.189.", "Born charges in e, as means over directions: Sr +2.39, S −2.39."]}, "run_times": {"this_calculation": ["Our DFT code, PBEsol single point (2 atoms, 6×6×6 k-mesh): 1 s on 4 vCPUs (Intel Xeon).", "Our DFT code, PBEsol DFPT permittivity and Born charges with their ground state (2 atoms, 6×6×6 k-mesh, 6×6×6 k-mesh for the field's response in a reduced basis): 4 s on 4 vCPUs (Intel Xeon).", "Together these used 20 vCPU-seconds."]}}